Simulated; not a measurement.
{"series": "Core levels after adsorption of ZrCl4 on monoclinic HfO₂(-111)", "what_changes": "how the surface is ended", "about": "These values are gathered from the members' own records, and the series may have further members that aren't given here. A pair of members is compared in the methods that have both. The methods disagree on it if two put it in opposite orders, each by more than any stated margin, and it's otherwise too close to tell if one is within that margin. Signs are counted likewise. A percentage is null where the mean size is within the margin. Agreement between methods doesn't show that they're right.", "quantities": [{"quantity": "Zr 3d5/2 binding energy from the clean face's vacuum level, in eV", "methods_and_checks": ["Plane-wave PAW DFT in VASP 6.6.1, as the difference of total energies with and without a core hole, corrected on a surface for the hole's periodic images. Each functional takes the same structure, which r²SCAN+rVV10 in our DFT code relaxed, mostly from a learned potential's proposal. Each element's binding energies are tied to one measured line, so the functionals' agreement on their size shows little, and it's their changes between members that test them. The runs have a frozen core, and on our test molecules r²SCAN's 2p shifts of Al, Si, P and S were on average 6 to 7% larger than all-electron PySCF's, by up to 0.6 eV, and some metals' were off by as large a share or more. A small shift whose initial- and final-state parts nearly cancel can be off by a larger one. A member with unlike atoms of an element gives the sort that its note names. Unless the quantity names an element, that atom can be of another element from one member to the next, as the one that binds comes first. Outside metals each face has its own zero, its vacuum level, so a change of binding energy between faces includes that of their potentials, and spectra wouldn't show it as it stands. Members can differ in their site and coverage, and their own records have the known errors."], "members": [{"member": "bare monoclinic HfO₂(-111)", "note": "3d5/2 of Zr in ZrCl4, bonded to 4 Cl, and to 2 O of the surface; its own record has a doubt; its sort is unchecked against measurements", "r²SCAN": 187.53, "HSE06": 187.58, "PBEsol": 187.11}, {"member": "fluorinated monoclinic HfO₂(-111), with 18.3 F per nm²", "note": "3d5/2 of Zr in ZrCl4, bonded to 4 Cl, and to 3 F of the surface; its own record has a doubt; its sort is unchecked against measurements", "r²SCAN": 188.86, "HSE06": 188.92, "PBEsol": 188.4}, {"member": "hydroxylated monoclinic HfO₂(-111), with 2.3 terminal OH and 2.3 bridging OH per nm²", "note": "3d5/2 of Zr in ZrCl4, bonded to 4 Cl, and to 2 O of the surface; its sort is unchecked against measurements", "r²SCAN": 187.38, "HSE06": 187.43, "PBEsol": 186.96}], "agreement": {"margin": 0.1, "all methods": {"on_each_member's_sign": {"agree": 3, "disagree": 0}, "on_each_pair's_order": {"agree": 3, "disagree": 0}}, "HSE06 against r²SCAN": {"on_each_member's_sign": {"agree": 3, "disagree": 0}, "on_each_pair's_order": {"agree": 3, "disagree": 0}, "mean_difference": 0.0533, "mean_absolute_difference_as_percent_of_the_mean_size": 0.0, "mean_absolute_difference_in_changes_between_members_as_percent_of_their_mean_size": 0.7}, "PBEsol against r²SCAN": {"on_each_member's_sign": {"agree": 3, "disagree": 0}, "on_each_pair's_order": {"agree": 3, "disagree": 0}, "mean_difference": -0.433, "mean_absolute_difference_as_percent_of_the_mean_size": 0.2, "mean_absolute_difference_in_changes_between_members_as_percent_of_their_mean_size": 2.7}}}, {"quantity": "shift from free ZrCl4's Zr bonded to 4 Cl, in eV", "methods_and_checks": ["Plane-wave PAW DFT in VASP 6.6.1, as the difference of total energies with and without a core hole, corrected on a surface for the hole's periodic images. Each functional takes the same structure, which r²SCAN+rVV10 in our DFT code relaxed, mostly from a learned potential's proposal. Each element's binding energies are tied to one measured line, so the functionals' agreement on their size shows little, and it's their changes between members that test them. The runs have a frozen core, and on our test molecules r²SCAN's 2p shifts of Al, Si, P and S were on average 6 to 7% larger than all-electron PySCF's, by up to 0.6 eV, and some metals' were off by as large a share or more. A small shift whose initial- and final-state parts nearly cancel can be off by a larger one. A member with unlike atoms of an element gives the sort that its note names. Unless the quantity names an element, that atom can be of another element from one member to the next, as the one that binds comes first. Outside metals each face has its own zero, its vacuum level, so a change of binding energy between faces includes that of their potentials, and spectra wouldn't show it as it stands. Members can differ in their site and coverage, and their own records have the known errors."], "members": [{"member": "bare monoclinic HfO₂(-111)", "note": "3d5/2 of Zr in ZrCl4, bonded to 4 Cl, and to 2 O of the surface; counted from free ZrCl4's Zr bonded to 4 Cl; its own record has a doubt; its sort is unchecked against measurements", "r²SCAN": -1.82, "HSE06": -1.77, "PBEsol": -1.84}, {"member": "fluorinated monoclinic HfO₂(-111), with 18.3 F per nm²", "note": "3d5/2 of Zr in ZrCl4, bonded to 4 Cl, and to 3 F of the surface; counted from free ZrCl4's Zr bonded to 4 Cl; its own record has a doubt; its sort is unchecked against measurements", "r²SCAN": -0.49, "HSE06": -0.43, "PBEsol": -0.56}, {"member": "hydroxylated monoclinic HfO₂(-111), with 2.3 terminal OH and 2.3 bridging OH per nm²", "note": "3d5/2 of Zr in ZrCl4, bonded to 4 Cl, and to 2 O of the surface; counted from free ZrCl4's Zr bonded to 4 Cl; its sort is unchecked against measurements", "r²SCAN": -1.97, "HSE06": -1.92, "PBEsol": -2.0}], "agreement": {"margin": 0.1, "all methods": {"on_each_member's_sign": {"agree": 3, "disagree": 0}, "on_each_pair's_order": {"agree": 3, "disagree": 0}}, "HSE06 against r²SCAN": {"on_each_member's_sign": {"agree": 3, "disagree": 0}, "on_each_pair's_order": {"agree": 3, "disagree": 0}, "mean_difference": 0.0533, "mean_absolute_difference_as_percent_of_the_mean_size": 3.7, "mean_absolute_difference_in_changes_between_members_as_percent_of_their_mean_size": 0.7}, "PBEsol against r²SCAN": {"on_each_member's_sign": {"agree": 3, "disagree": 0}, "on_each_pair's_order": {"agree": 3, "disagree": 0}, "mean_difference": -0.04, "mean_absolute_difference_as_percent_of_the_mean_size": 2.8, "mean_absolute_difference_in_changes_between_members_as_percent_of_their_mean_size": 3.4}}}, {"quantity": "Cl 2p3/2 binding energy from the clean face's vacuum level, in eV", "methods_and_checks": ["Plane-wave PAW DFT in VASP 6.6.1, as the difference of total energies with and without a core hole, corrected on a surface for the hole's periodic images. Each functional takes the same structure, which r²SCAN+rVV10 in our DFT code relaxed, mostly from a learned potential's proposal. Each element's binding energies are tied to one measured line, so the functionals' agreement on their size shows little, and it's their changes between members that test them. The runs have a frozen core, and on our test molecules r²SCAN's 2p shifts of Al, Si, P and S were on average 6 to 7% larger than all-electron PySCF's, by up to 0.6 eV, and some metals' were off by as large a share or more. A small shift whose initial- and final-state parts nearly cancel can be off by a larger one. A member with unlike atoms of an element gives the sort that its note names. Unless the quantity names an element, that atom can be of another element from one member to the next, as the one that binds comes first. Outside metals each face has its own zero, its vacuum level, so a change of binding energy between faces includes that of their potentials, and spectra wouldn't show it as it stands. Members can differ in their site and coverage, and their own records have the known errors."], "members": [{"member": "bare monoclinic HfO₂(-111)", "note": "2p3/2 of Cl in ZrCl4, bonded to Zr, and to 2 Hf of the surface; its own record has a doubt; its sort is unchecked against measurements", "r²SCAN": 203.76, "HSE06": 203.77, "PBEsol": 203.78}, {"member": "fluorinated monoclinic HfO₂(-111), with 18.3 F per nm²", "note": "2p3/2 of Cl in ZrCl4, bonded to Zr, and to Hf of the surface; its own record has a doubt; its sort is unchecked against measurements", "r²SCAN": 204.75, "HSE06": 204.83, "PBEsol": 204.72}, {"member": "hydroxylated monoclinic HfO₂(-111), with 2.3 terminal OH and 2.3 bridging OH per nm²", "note": "2p3/2 of Cl in ZrCl4, bonded to Zr, and to 2 Hf of the surface; its sort is unchecked against measurements", "r²SCAN": 203.54, "HSE06": 203.55, "PBEsol": 203.57}], "agreement": {"margin": 0.1, "all methods": {"on_each_member's_sign": {"agree": 3, "disagree": 0}, "on_each_pair's_order": {"agree": 3, "disagree": 0}}, "HSE06 against r²SCAN": {"on_each_member's_sign": {"agree": 3, "disagree": 0}, "on_each_pair's_order": {"agree": 3, "disagree": 0}, "mean_difference": 0.0333, "mean_absolute_difference_as_percent_of_the_mean_size": 0.0, "mean_absolute_difference_in_changes_between_members_as_percent_of_their_mean_size": 5.8}, "PBEsol against r²SCAN": {"on_each_member's_sign": {"agree": 3, "disagree": 0}, "on_each_pair's_order": {"agree": 3, "disagree": 0}, "mean_difference": 0.00667, "mean_absolute_difference_as_percent_of_the_mean_size": 0.0, "mean_absolute_difference_in_changes_between_members_as_percent_of_their_mean_size": 5.0}}}, {"quantity": "shift from free ZrCl4's Cl bonded to Zr, in eV", "methods_and_checks": ["Plane-wave PAW DFT in VASP 6.6.1, as the difference of total energies with and without a core hole, corrected on a surface for the hole's periodic images. Each functional takes the same structure, which r²SCAN+rVV10 in our DFT code relaxed, mostly from a learned potential's proposal. Each element's binding energies are tied to one measured line, so the functionals' agreement on their size shows little, and it's their changes between members that test them. The runs have a frozen core, and on our test molecules r²SCAN's 2p shifts of Al, Si, P and S were on average 6 to 7% larger than all-electron PySCF's, by up to 0.6 eV, and some metals' were off by as large a share or more. A small shift whose initial- and final-state parts nearly cancel can be off by a larger one. A member with unlike atoms of an element gives the sort that its note names. Unless the quantity names an element, that atom can be of another element from one member to the next, as the one that binds comes first. Outside metals each face has its own zero, its vacuum level, so a change of binding energy between faces includes that of their potentials, and spectra wouldn't show it as it stands. Members can differ in their site and coverage, and their own records have the known errors."], "members": [{"member": "bare monoclinic HfO₂(-111)", "note": "2p3/2 of Cl in ZrCl4, bonded to Zr, and to 2 Hf of the surface; counted from free ZrCl4's Cl bonded to Zr; its own record has a doubt; its sort is unchecked against measurements", "r²SCAN": -2.24, "HSE06": -2.26, "PBEsol": -2.23}, {"member": "fluorinated monoclinic HfO₂(-111), with 18.3 F per nm²", "note": "2p3/2 of Cl in ZrCl4, bonded to Zr, and to Hf of the surface; counted from free ZrCl4's Cl bonded to Zr; its own record has a doubt; its sort is unchecked against measurements", "r²SCAN": -1.25, "HSE06": -1.2, "PBEsol": -1.29}, {"member": "hydroxylated monoclinic HfO₂(-111), with 2.3 terminal OH and 2.3 bridging OH per nm²", "note": "2p3/2 of Cl in ZrCl4, bonded to Zr, and to 2 Hf of the surface; counted from free ZrCl4's Cl bonded to Zr; its sort is unchecked against measurements", "r²SCAN": -2.46, "HSE06": -2.48, "PBEsol": -2.44}], "agreement": {"margin": 0.1, "all methods": {"on_each_member's_sign": {"agree": 3, "disagree": 0}, "on_each_pair's_order": {"agree": 3, "disagree": 0}}, "HSE06 against r²SCAN": {"on_each_member's_sign": {"agree": 3, "disagree": 0}, "on_each_pair's_order": {"agree": 3, "disagree": 0}, "mean_difference": 0.00333, "mean_absolute_difference_as_percent_of_the_mean_size": 1.5, "mean_absolute_difference_in_changes_between_members_as_percent_of_their_mean_size": 5.8}, "PBEsol against r²SCAN": {"on_each_member's_sign": {"agree": 3, "disagree": 0}, "on_each_pair's_order": {"agree": 3, "disagree": 0}, "mean_difference": -0.00333, "mean_absolute_difference_as_percent_of_the_mean_size": 1.2, "mean_absolute_difference_in_changes_between_members_as_percent_of_their_mean_size": 5.0}}}, {"quantity": "shift from the substrate's own line, of a surface atom that the species has changed, in eV", "methods_and_checks": ["Plane-wave PAW DFT in VASP 6.6.1, as the difference of total energies with and without a core hole, corrected on a surface for the hole's periodic images. Each functional takes the same structure, which r²SCAN+rVV10 in our DFT code relaxed, mostly from a learned potential's proposal. Each element's binding energies are tied to one measured line, so the functionals' agreement on their size shows little, and it's their changes between members that test them. The runs have a frozen core, and on our test molecules r²SCAN's 2p shifts of Al, Si, P and S were on average 6 to 7% larger than all-electron PySCF's, by up to 0.6 eV, and some metals' were off by as large a share or more. A small shift whose initial- and final-state parts nearly cancel can be off by a larger one. A member with unlike atoms of an element gives the sort that its note names. Unless the quantity names an element, that atom can be of another element from one member to the next, as the one that binds comes first. Outside metals each face has its own zero, its vacuum level, so a change of binding energy between faces includes that of their potentials, and spectra wouldn't show it as it stands. Members can differ in their site and coverage, and their own records have the known errors."], "members": [{"member": "bare monoclinic HfO₂(-111)", "note": "4f7/2 of surface Hf bonded to 6 O, and to Cl of the species; its own record has a doubt; its sort is unchecked against measurements", "r²SCAN": 0.04, "HSE06": 0.05, "PBEsol": 0.02}, {"member": "fluorinated monoclinic HfO₂(-111), with 18.3 F per nm²", "note": "4f7/2 of surface Hf bonded to 3 O and 4 F, and to Cl of the species; its own record has a doubt; its sort is unchecked against measurements. Its energy was slow to settle, probably as electrons drifted into a level that the hole pulls down, so every functional's value may include some or all of that transfer.", "HSE06": 1.05, "PBEsol": 0.93}, {"member": "hydroxylated monoclinic HfO₂(-111), with 2.3 terminal OH and 2.3 bridging OH per nm²", "note": "4f7/2 of surface Hf bonded to 6 O, and to Cl of the species; its sort is unchecked against measurements", "r²SCAN": 0.19, "HSE06": 0.21, "PBEsol": 0.18}]}]}